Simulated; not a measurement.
{"formula": "LaZnZr2N4", "space_group": "Cmcm", "property": "electric field gradients and quadrupole couplings", "method": {"name": "r²SCAN", "program": "dft", "known_error": "In our tests on 74 crystals, 83 quadrupole couplings of various elements lay typically 10% from the measured ones, and within 25% four times in five, though small ones can be far off."}, "notes": ["The gradients are for atoms at rest. Vzz is the tensor's principal value of largest size. A coupling is the size of eQVzz/h, for the isotope's tabulated quadrupole moment Q (Stone, IAEA, INDC(NDS)-0833, 2021). A site's number counts its element's sites in the structure's order."], "caution": "Some of these results are doubtful; see the notes after them.", "values": {"sites": {"La": {"Vzz_1e21_V_per_m2": 6.34, "asymmetry": 0.03, "isotope": "139La", "quadrupole_coupling_size_MHz": 31.6, "highest_NQR_line_MHz": 6.77}, "Zn": {"Vzz_1e21_V_per_m2": -0.51, "asymmetry": 0.83, "isotope": "67Zn", "quadrupole_coupling_size_MHz": 1.49, "highest_NQR_line_MHz": 0.406}, "Zr": {"Vzz_1e21_V_per_m2": -2.79, "asymmetry": 0.77, "isotope": "91Zr", "quadrupole_coupling_size_MHz": 11.9, "highest_NQR_line_MHz": 3.26}, "N1": {"Vzz_1e21_V_per_m2": 2.47, "asymmetry": 0.02, "Vzz_axis": "at 87° to its shortest bond (to Zr)", "isotope": "14N", "quadrupole_coupling_size_MHz": 1.22, "highest_NQR_line_MHz": 0.919}, "N2": {"Vzz_1e21_V_per_m2": -2.35, "asymmetry": 0.77, "Vzz_axis": "along c", "isotope": "14N", "quadrupole_coupling_size_MHz": 1.16, "highest_NQR_line_MHz": 1.1}, "N3": {"Vzz_1e21_V_per_m2": 0.91, "asymmetry": 0.17, "Vzz_axis": "at 31° to its shortest bond (to Zn)", "isotope": "14N", "quadrupole_coupling_size_MHz": 0.449, "highest_NQR_line_MHz": 0.356}}}, "structure": {"cell": {"a": 3.345, "b": 11.13, "c": 11.267}, "sites": [["La", "4c", 0, 0.1063, 0.25], ["Zn", "4c", 0, 0.8383, 0.25], ["Zr", "8f", 0, 0.3708, 0.046], ["N", "4a", 0, 0, 0], ["N", "4c", 0, 0.4363, 0.25], ["N", "8f", 0, 0.2695, 0.6111]], "relaxed_in": "r²SCAN", "starting_structure": "a calculated one from the Alexandria database"}, "ground_state": {"method": "r²SCAN", "program": "dft", "energy_above_hull_meV_per_atom": 30, "magnetic_order": "none"}, "notes_on_the_results": {"notes": ["By Löwdin's projections, N1's p orbital along the axis of Vzz holds 1.37 electrons, and the two across it 1.44 each on average; N2's p orbital along the axis of Vzz holds 1.53 electrons, and the two across it 1.46 each on average; N3's p orbital along the axis of Vzz holds 1.45 electrons, and the two across it 1.45 each on average. These counts move charge from anions to cations, so they compare only between sites with like neighbours, and to about 0.03 electron. In our tests an imbalance of under 0.2 electron followed the gradient poorly.", "At La, Zn and Zr, a coarser mesh of k-points may change the gradient by up to a quarter, or by 0.04 × 10²¹ V/m² where it is small.", "Where the asymmetry is near 1, Vzz's sign and axis say little."]}, "run_times": {"this_property": ["r²SCAN single point with electric field gradients, 2 runs (16 atoms): 13 s (450 k-points) and 22 s (882 k-points) on 16 vCPUs (AMD EPYC).", "r²SCAN single point (16 atoms, 450 k-points): 20 s on 16 vCPUs (AMD EPYC).", "Together these used 15 vCPU-minutes."]}}